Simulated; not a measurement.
{"formula": "La4SnTe2S", "space_group": "Imma", "property": "electric field gradients and quadrupole couplings", "method": {"name": "r²SCAN+rVV10", "program": "dft", "known_error": "In our tests on 74 crystals, 83 quadrupole couplings of various elements lay typically 10% from the measured ones, and within 25% four times in five, though small ones can be far off."}, "notes": ["The gradients are for atoms at rest. Vzz is the tensor's principal value of largest size. A coupling is the size of eQVzz/h, for the isotope's tabulated quadrupole moment Q (Stone, IAEA, INDC(NDS)-0833, 2021). A site's number counts its element's sites in the structure's order.", "Spin–orbit coupling is left out, which can move the gradients at and beside Sn and Te. In our tests it moved some heavy elements' by next to nothing, and Bi's in Bi₂Se₃ by over half."], "caution": "Some of these results are doubtful; see the notes after them.", "structure": {"cell": {"a": 8.943, "b": 9.051, "c": 12.716}, "sites": [["La", "8h", 0, 0.0202, 0.7536], ["La", "8i", 0.2443, 0.25, 0.9905], ["Sn", "4a", 0, 0, 0], ["Te", "4b", 0, 0, 0.5], ["Te", "4c", 0.25, 0.25, 0.25], ["S", "4d", 0.25, 0.25, 0.75]], "relaxed_in": "r²SCAN+rVV10", "starting_structure": "a calculated one from the Alexandria database"}, "values": {"sites": {"La1": {"Vzz_1e21_V_per_m2": -6.48, "asymmetry": 0.05, "Vzz_axis": "along c (along its bonds to Sn and Te)", "isotope": "139La", "quadrupole_coupling_size_MHz": 32.3, "highest_NQR_line_MHz": 6.92}, "La2": {"Vzz_1e21_V_per_m2": 6.49, "asymmetry": 0.06, "Vzz_axis": "along c (along its bonds to S and Te)", "isotope": "139La", "quadrupole_coupling_size_MHz": 32.3, "highest_NQR_line_MHz": 6.92}, "Sn": {"Vzz_1e21_V_per_m2": -1.43, "asymmetry": 0.47}, "Te1": {"Vzz_1e21_V_per_m2": 3.07, "asymmetry": 0.74}, "Te2": {"Vzz_1e21_V_per_m2": -3.61, "asymmetry": 0.55}, "S": {"Vzz_1e21_V_per_m2": -0.72, "asymmetry": 0.92, "isotope": "33S", "quadrupole_coupling_size_MHz": 1.21, "highest_NQR_line_MHz": 0.687}}}, "ground_state": {"method": "r²SCAN+rVV10", "program": "dft", "energy_above_hull_meV_per_atom": 49, "magnetic_order": "none"}, "notes_on_the_results": {"notes": ["At Sn, Te1, Te2 and S, a coarser mesh of k-points may change the gradient by up to a quarter, or by 0.04 × 10²¹ V/m² where it is small.", "Where the asymmetry is near 1, Vzz's sign and axis say little."]}, "run_times": {"this_property": ["r²SCAN+rVV10 single point with electric field gradients, 2 runs (16 atoms): 34 s (7×7×7 k-mesh) and 49 s (192 k-points) on 16 vCPUs (Intel Xeon)."]}}